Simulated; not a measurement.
{"formula": "SrPb2IrO6", "space_group": "P2_1/c", "property": "plasma frequency and Fermi velocity", "method": {"name": "r²SCAN", "program": "The DFT code and BoltzTraP2 26.3.1", "known_error": "In our tests on 28 metals, its plasma frequencies missed the measured ones by 13% in the median and were mostly too high, most of all in the magnets Fe and FeSn, at 1.7 and 2.6 times the measured."}, "notes": ["BoltzTraP2 interpolated the bands from 973 irreducible k-points. The sums over the Fermi surface are at 300 K, without spin–orbit coupling. The plasma frequency is Drude's, unscreened. All electrons are taken to have one mean free path λ, which isn't calculated. Correlations that make electrons heavier are left out.", "These are the figures of the magnetic order that is given, and can change much with that order.", "The remaining notes are on the crystal's structure and ground state.", "Without a U, r²SCAN can turn an insulating oxide or halide with moments into a metal.", "The magnetic orders were compared without spin–orbit coupling, which is strong on Ir, and can change which is lowest.", "r²SCAN can give a metal moments that are too large, or that the real one lacks, and can choose the wrong order."], "caution": "Some of these results are doubtful; see the notes after them.", "structure": {"cell": {"a": 5.606, "b": 6.361, "c": 10.078, "beta": 123.45}, "sites": [["Sr", "2a", 0, 0, 0], ["Pb", "4e", 0.2179, 0.0487, 0.7242], ["Ir", "2d", 0.5, 0, 0.5], ["O", "4e", 0.1836, 0.1591, 0.4811], ["O", "4e", 0.2506, 0.7408, 0.9256], ["O", "4e", 0.3772, 0.0709, 0.2839]], "relaxed_in": "r²SCAN", "starting_structure": "a calculated one from the Alexandria database"}, "values": {"plasma_frequency_eV": 0.23, "rms_fermi_velocity_1e5_m_per_s": 1.21, "resistivity_times_mean_free_path_1e-16_ohm_m2": null, "lowest_plasma_frequency_eV": 0.15, "highest_plasma_frequency_eV": 0.3, "resistivity_times_mean_free_path_along_best_axis_1e-16_ohm_m2": 728, "resistivity_times_mean_free_path_along_worst_axis_1e-16_ohm_m2": null}, "ground_state": {"method": "r²SCAN", "program": "dft", "energy_above_hull_meV_per_atom": 51, "magnetic_order": "antiferromagnetic"}, "notes_on_the_results": {"notes": ["The plasma frequency is 0.30 eV at 4° from a, 0.21 along b and 0.15 at 4° from the normal to the ab plane, with a root mean square of 0.23. On their own k-mesh, these sums have 0.021 states per eV and atom at the Fermi level.", "The resistivity times λ is 728 × 10⁻¹⁶ Ω m² at 5° from a, 1400 along b and 2700 at 5° from the normal to the ab plane, with a harmonic mean of 1200. A product of over 999 isn't given as a value, since it is only rough, and the k-mesh's noise can make it far too low.", "A plasma frequency under 0.2 eV may be mostly the k-mesh's noise.", "In this method it has few carriers, whose number rests on a slight overlap of the bands, so these figures are only rough.", "The remaining notes are on the crystal's structure and ground state.", "Spin–orbit coupling takes the ground state's density of states at the Fermi level from 0.04 to 0.15 per eV per atom."]}, "run_times": {"this_property": ["r²SCAN single point with band energies, 6 runs (20 atoms, 140 k-points, spin-polarised): from 66 s (bands at 127 k-points) to 88 s (bands at 487 k-points) on 16 vCPUs (Intel Xeon), summing to 7.5 min.", "BoltzTraP2, band interpolation and Boltzmann transport, 3 runs (20 atoms, 8 bands): from 3 s (127 irreducible k-points) to 4 s (973 irreducible k-points) on 4 vCPUs (AMD EPYC), summing to 11 s.", "Together these used 2.0 vCPU-hours."]}}